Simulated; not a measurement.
{"series": "added X (15.3 per nm², or 1 for each (1×1) cell of the unreconstructed face), on bare Pd(111)", "what_changes": "the halogen X", "about": "These values are gathered from the members' own records, and the series may have further members that aren't given here. A pair of members is compared in the methods that have both. The methods disagree on it if two put it in opposite orders, each by more than any stated margin, and it's otherwise too close to tell if one is within that margin. Signs are counted likewise. A percentage is null where the mean size is within the margin. Agreement between methods doesn't show that they're right.", "quantities": [{"quantity": "the mean energy of 1/2 X₂(g) → X(surface), in eV", "methods_and_checks": ["r²SCAN+rVV10, on the lowest structures that a search on learned potentials and DFT's relaxations found. A mean or a change counts from the starting surface. RPBE and rev-vdW-DF2 are single points on the r²SCAN+rVV10 structures and lattice, and of those only rev-vdW-DF2 has dispersion. The cell keeps the untreated lattice, so a modified layer can be strained. Energies have no zero-point, thermal or spin–orbit terms, and none is a barrier. Against measurements, r²SCAN+rVV10 overbound atoms on metals by a mean 12% of their bonds (28% for halogens), where RPBE erred by 5%, and its shifts of levels were off by 38%. Both missed our marks."], "members": [{"member": "F", "note": "Back bonds broken in the cell: 22. Added atoms that lie beneath a neighbour: 2. Atoms other than H, N, O, S and halogens that lie over 1.2 Å from the starting places that they best match: 3 Pd (up to 3.7 Å; 3 lifted by over 1.5 Å, and at most 2.6). Its own record lists a doubt.", "r²SCAN+rVV10": -2.23, "RPBE": -1.68, "rev-vdW-DF2": -1.95}, {"member": "Cl", "note": "Back bonds broken in the cell: 29. Added atoms that lie beneath a neighbour: 6. Atoms other than H, N, O, S and halogens that lie over 1.2 Å from the starting places that they best match: 4 Pd (up to 5.0 Å; 4 lifted by over 1.5 Å, and at most 3.8). Its own record lists a doubt.", "r²SCAN+rVV10": -1.28, "RPBE": -0.65, "rev-vdW-DF2": -1.09}, {"member": "Br", "note": "Back bonds broken in the cell: 30. Added atoms that lie beneath a neighbour: 4. Atoms other than H, N, O, S and halogens that lie over 1.2 Å from the starting places that they best match: 4 Pd (up to 5.2 Å; 4 lifted by over 1.5 Å, and at most 4.9). Its own record lists a doubt.", "r²SCAN+rVV10": -1.15, "RPBE": -0.56, "rev-vdW-DF2": -0.98}], "agreement": {"margin": 0.03, "all methods": {"on_each_member's_sign": {"agree": 3, "disagree": 0}, "on_each_pair's_order": {"agree": 3, "disagree": 0}}, "RPBE against r²SCAN+rVV10": {"on_each_member's_sign": {"agree": 3, "disagree": 0}, "on_each_pair's_order": {"agree": 3, "disagree": 0}, "mean_difference": 0.59, "mean_absolute_difference_as_percent_of_the_mean_size": 38.0, "mean_absolute_difference_in_changes_between_members_as_percent_of_their_mean_size": 7.4}, "rev-vdW-DF2 against r²SCAN+rVV10": {"on_each_member's_sign": {"agree": 3, "disagree": 0}, "on_each_pair's_order": {"agree": 3, "disagree": 0}, "mean_difference": 0.213, "mean_absolute_difference_as_percent_of_the_mean_size": 13.7, "mean_absolute_difference_in_changes_between_members_as_percent_of_their_mean_size": 10.2}}}, {"quantity": "the change of the work function, in eV", "methods_and_checks": ["r²SCAN+rVV10, on the lowest structures that a search on learned potentials and DFT's relaxations found. A mean or a change counts from the starting surface. RPBE and rev-vdW-DF2 are single points on the r²SCAN+rVV10 structures and lattice, and of those only rev-vdW-DF2 has dispersion. The cell keeps the untreated lattice, so a modified layer can be strained. Energies have no zero-point, thermal or spin–orbit terms, and none is a barrier. Against measurements, r²SCAN+rVV10 overbound atoms on metals by a mean 12% of their bonds (28% for halogens), where RPBE erred by 5%, and its shifts of levels were off by 38%. Both missed our marks. A rebuilt layer's shift of levels depends on the structure that its search ended in, which all the methods share. In 76 such layers a second search moved it by a mean 22% (0.24 eV) in r²SCAN+rVV10, and by up to 2 eV, with a change of sign. It moved 78 plain overlayers' shifts by a mean 4%, and seven of those by 0.05 to 0.5 eV."], "members": [{"member": "F", "note": "Its own record lists a doubt.", "r²SCAN+rVV10": 1.45, "RPBE": 1.26, "rev-vdW-DF2": 1.17}, {"member": "Cl", "note": "Its own record lists a doubt.", "r²SCAN+rVV10": 0.81, "RPBE": 0.76, "rev-vdW-DF2": 0.57}, {"member": "Br", "note": "Its own record lists a doubt.", "r²SCAN+rVV10": 0.33, "RPBE": 0.29, "rev-vdW-DF2": 0.1}], "agreement": {"margin": 0.03, "all methods": {"on_each_member's_sign": {"agree": 3, "disagree": 0}, "on_each_pair's_order": {"agree": 3, "disagree": 0}}, "RPBE against r²SCAN+rVV10": {"on_each_member's_sign": {"agree": 3, "disagree": 0}, "on_each_pair's_order": {"agree": 3, "disagree": 0}, "mean_difference": -0.0933, "mean_absolute_difference_as_percent_of_the_mean_size": 10.8, "mean_absolute_difference_in_changes_between_members_as_percent_of_their_mean_size": 13.4}, "rev-vdW-DF2 against r²SCAN+rVV10": {"on_each_member's_sign": {"agree": 3, "disagree": 0}, "on_each_pair's_order": {"agree": 3, "disagree": 0}, "mean_difference": -0.25, "mean_absolute_difference_as_percent_of_the_mean_size": 29.0, "mean_absolute_difference_in_changes_between_members_as_percent_of_their_mean_size": 4.5}}}, {"quantity": "the energy to take off Pd(g), in eV", "methods_and_checks": ["r²SCAN+rVV10. Each value is one local removal from the lowest structure that a search found, with ligands from within 5 Å. What stays behind was only relaxed, so a value is an upper bound, and can jump by several eV between members with the atom that was within reach and how well its hole heals. All the methods share those structures, so their agreement doesn't make such a jump a trend in etching. None has been checked against a measurement. RPBE and rev-vdW-DF2 are single points on the r²SCAN+rVV10 structures and lattice, and of those only rev-vdW-DF2 has dispersion. The cell keeps the untreated lattice, so a modified layer can be strained. Energies have no zero-point, thermal or spin–orbit terms, and none is a barrier."], "members": [{"member": "F", "note": "Bonds cut: 7 Pd–Pd and 2 Pd–F. Its own record lists a doubt.", "r²SCAN+rVV10": 4.69, "RPBE": 3.01, "rev-vdW-DF2": 4.16}, {"member": "Cl", "note": "Bonds cut: 2 Pd–Pd and 3 Pd–Cl. Its own record lists a doubt.", "r²SCAN+rVV10": 4.49, "RPBE": 3.0, "rev-vdW-DF2": 3.97}, {"member": "Br", "note": "Bonds cut: 4 Pd–Br. Its own record lists a doubt.", "r²SCAN+rVV10": 4.63, "RPBE": 3.28, "rev-vdW-DF2": 4.05}], "agreement": {"margin": 0.03, "all methods": {"on_each_member's_sign": {"agree": 3, "disagree": 0}, "on_each_pair's_order": {"agree": 1, "disagree": 1, "too_close_to_tell": 1}}, "RPBE against r²SCAN+rVV10": {"on_each_member's_sign": {"agree": 3, "disagree": 0}, "on_each_pair's_order": {"agree": 1, "disagree": 1, "too_close_to_tell": 1}, "mean_difference": -1.51, "mean_absolute_difference_as_percent_of_the_mean_size": 32.7, "mean_absolute_difference_in_changes_between_members_as_percent_of_their_mean_size": 165.0}, "rev-vdW-DF2 against r²SCAN+rVV10": {"on_each_member's_sign": {"agree": 3, "disagree": 0}, "on_each_pair's_order": {"agree": 3, "disagree": 0}, "mean_difference": -0.543, "mean_absolute_difference_as_percent_of_the_mean_size": 11.8, "mean_absolute_difference_in_changes_between_members_as_percent_of_their_mean_size": 30.0}}}, {"quantity": "the energy to take off PdX₂(g), in eV", "methods_and_checks": ["r²SCAN+rVV10. Each value is one local removal from the lowest structure that a search found, with ligands from within 5 Å. What stays behind was only relaxed, so a value is an upper bound, and can jump by several eV between members with the atom that was within reach and how well its hole heals. All the methods share those structures, so their agreement doesn't make such a jump a trend in etching. None has been checked against a measurement. RPBE and rev-vdW-DF2 are single points on the r²SCAN+rVV10 structures and lattice, and of those only rev-vdW-DF2 has dispersion. The cell keeps the untreated lattice, so a modified layer can be strained. Energies have no zero-point, thermal or spin–orbit terms, and none is a barrier."], "members": [{"member": "F", "note": "Bonds cut: 7 Pd–Pd and 3 Pd–F. It had 2 of its 2 ligands already. Its own record lists a doubt.", "r²SCAN+rVV10": 3.65, "RPBE": 1.62, "rev-vdW-DF2": 3.11}, {"member": "Cl", "note": "Bonds cut: 2 Pd–Pd and 7 Pd–Cl. It had 2 of its 2 ligands, but by the net change it left 2 of those behind, and took 2 from other atoms. Its own record lists a doubt.", "r²SCAN+rVV10": 3.95, "RPBE": 1.82, "rev-vdW-DF2": 3.56}, {"member": "Br", "note": "Bonds cut: 4 Pd–Br. It had 2 of its 2 ligands already. Its own record lists a doubt.", "r²SCAN+rVV10": 3.35, "RPBE": 1.95, "rev-vdW-DF2": 2.93}], "agreement": {"margin": 0.03, "all methods": {"on_each_member's_sign": {"agree": 3, "disagree": 0}, "on_each_pair's_order": {"agree": 1, "disagree": 2}}, "RPBE against r²SCAN+rVV10": {"on_each_member's_sign": {"agree": 3, "disagree": 0}, "on_each_pair's_order": {"agree": 1, "disagree": 2}, "mean_difference": -1.85, "mean_absolute_difference_as_percent_of_the_mean_size": 50.8, "mean_absolute_difference_in_changes_between_members_as_percent_of_their_mean_size": 121.7}, "rev-vdW-DF2 against r²SCAN+rVV10": {"on_each_member's_sign": {"agree": 3, "disagree": 0}, "on_each_pair's_order": {"agree": 3, "disagree": 0}, "mean_difference": -0.45, "mean_absolute_difference_as_percent_of_the_mean_size": 12.3, "mean_absolute_difference_in_changes_between_members_as_percent_of_their_mean_size": 25.0}}}]}